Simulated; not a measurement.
{"formula": "MnPd5Pt2", "space_group": "Pbam", "property": "magnetic ground state among collinear orders", "method": {"name": "r²SCAN", "program": "dft", "known_error": "On metals of V to Ni other than oxides and halides in our tests, it told rightly whether a magnet has a net moment or is an antiferromagnet in 82 of 96, made strong magnets' net moments 14% too large on average, and gave moments to 13 of 22 that have no magnetic order. Its competing phases and elements may have used any of our builds. Put on one zero, their energies agreed within 0.13 meV per atom in nine of ten, but about one magnetic run in fifty ended in another state."}, "notes": ["The moments are spins alone, and a site's is that within a sphere whose radius is about 0.4 of its atom's shortest bond.", "A label such as Pd1 counts that element's sites, in the structure's order.", "The values with spin–orbit coupling rest on a further run, with no atom moved and the spins started along c. All the others leave it out.", "Plain r²SCAN's moments in the antiferromagnetic metals that we tested were about right where the measured ones are large, but 1 to 2 μB too high where those are about 2 μB or less. Plain r²SCAN also gives moments, small or large, to many metals that have no magnetic order."], "caution": "Some of these results are doubtful; see the notes after them.", "values": {"magnetic_order": "antiferromagnetic", "kind_of_order_is_decided_in_this_method": true, "net_moment_μB_per_formula_unit": 0.0, "site_moments_μB": {"Mn": [4.14, -4.14], "Pd1": [0.03, -0.03], "Pd2": [0.08, -0.08], "Pd3": [0.13, -0.13, 0.04, -0.04], "Pt": [0.12, -0.12, 0.06, -0.06]}, "with_spin_orbit": {"sizes_of_spin_moments_μB": {"Mn": 4.13}}, "without_it_on_the_same_k_points": {"sizes_of_spin_moments_μB": {"Mn": 4.14}}, "list_of_orders": [{"order": "the ground state's order (spins opposed in none of the Mn–Mn pairs at 3.92 Å, all at 5.51 Å and half at 6.19 Å)", "energy_meV_per_magnetic_atom": -5.7}, {"order": "spins opposed in all of the Mn–Mn pairs at 3.92 Å, all at 5.51 Å and half at 6.19 Å", "energy_meV_per_magnetic_atom": -1.8}, {"order": "spins opposed in none of the Mn–Mn pairs at 3.92 Å, none at 5.51 Å and all at 6.19 Å", "energy_meV_per_magnetic_atom": -1.5}, {"order": "parallel spins", "energy_meV_per_magnetic_atom": 0}]}, "structure": {"cell": {"a": 5.506, "b": 11.045, "c": 3.929}, "sites": [["Mn", "2a", 0, 0, 0], ["Pd", "2c", 0, 0.5, 0], ["Pd", "4g", 0.0082, 0.2465, 0], ["Pd", "4h", 0.244, 0.8762, 0.5], ["Pt", "4h", 0.2538, 0.124, 0.5]], "relaxed_in": "r²SCAN", "starting_structure": "a calculated one from the Alexandria database"}, "ground_state": {"method": "r²SCAN", "program": "dft", "energy_above_hull_meV_per_atom": 11}, "notes_on_the_results": {"notes": ["By their coarse meshes of k-points, the list's energies can be several meV off.", "Spins are parallel out to 3.93 Å, and opposed in all of the Mn–Mn pairs at 5.51 Å and in half at 6.17 Å. The spins form (100) layers 2.8 Å apart, two up and two down.", "This is the lowest state found from eight collinear starts. The list's distances and energies, per Mn, are from rougher runs with fewer k-points, on the structure relaxed from parallel spins. With the two compared states relaxed and with the full k-points, this state lies 5.1 meV per Mn below parallel spins. The list leaves out further states, from 0.0 up."]}}